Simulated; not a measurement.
{"formula": "Mg4Zn2In5", "space_group": "P2/m", "property": "electric field gradients and quadrupole couplings", "method": {"name": "r²SCAN", "program": "dft", "known_error": "In our tests on 74 crystals, 83 quadrupole couplings of various elements lay typically 10% from the measured ones, and within 25% four times in five, though small ones can be far off."}, "notes": ["The gradients are for atoms at rest. Vzz is the tensor's principal value of largest size. A coupling is the size of eQVzz/h, for the isotope's tabulated quadrupole moment Q (Stone, IAEA, INDC(NDS)-0833, 2021). A site's number counts its element's sites in the structure's order.", "Spin–orbit coupling is left out, which can move the gradients at and beside In. In our tests it moved some heavy elements' by next to nothing, and Bi's in Bi₂Se₃ by over half."], "caution": "Some of these results are doubtful; see the notes after them.", "values": {"sites": {"Mg1": {"Vzz_1e21_V_per_m2": 0.55, "asymmetry": 0.28, "isotope": "25Mg", "quadrupole_coupling_size_MHz": 2.63, "highest_NQR_line_MHz": 0.777}, "Mg2": {"Vzz_1e21_V_per_m2": 0.5, "asymmetry": 0.06, "isotope": "25Mg", "quadrupole_coupling_size_MHz": 2.42, "highest_NQR_line_MHz": 0.726}, "Zn": {"Vzz_1e21_V_per_m2": 3.81, "asymmetry": 0.77, "isotope": "67Zn", "quadrupole_coupling_size_MHz": 11.2, "highest_NQR_line_MHz": 3.08}, "In1": {"Vzz_1e21_V_per_m2": -6.8, "asymmetry": 0.66, "Vzz_axis": "at 32° to its shortest bond (to Mg)", "isotope": "115In", "quadrupole_coupling_size_MHz": 127, "highest_NQR_line_MHz": 20.4}, "In2": {"Vzz_1e21_V_per_m2": -4.1, "asymmetry": 0.23, "Vzz_axis": "at 22° to its shortest bond (to Zn)", "isotope": "115In", "quadrupole_coupling_size_MHz": 76.6, "highest_NQR_line_MHz": 12.7}, "In3": {"Vzz_1e21_V_per_m2": -5.9, "asymmetry": 0.29, "Vzz_axis": "towards a neighbouring Zn", "isotope": "115In", "quadrupole_coupling_size_MHz": 110, "highest_NQR_line_MHz": 18.2}}}, "structure": {"cell": {"a": 7.75, "b": 3.246, "c": 9.449, "beta": 93.37}, "sites": [["Mg", "2m", 0.2625, 0, 0.5753], ["Mg", "2m", 0.3037, 0, 0.1374], ["Zn", "2n", 0.4279, 0.5, 0.3747], ["In", "1b", 0, 0.5, 0], ["In", "2n", 0.0536, 0.5, 0.3302], ["In", "2n", 0.3507, 0.5, 0.856]], "relaxed_in": "r²SCAN", "starting_structure": "a calculated one from the Alexandria database"}, "ground_state": {"method": "r²SCAN", "program": "dft", "energy_above_hull_meV_per_atom": 33, "magnetic_order": "none"}, "notes_on_the_results": {"notes": ["At In1, a coarser mesh of k-points changes the gradient by 5%.", "By Löwdin's projections, In1's p orbital along the axis of Vzz holds 0.94 electrons, and the two across it 0.69 each on average; In2's p orbital along the axis of Vzz holds 1.03 electrons, and the two across it 0.80 each on average; In3's p orbital along the axis of Vzz holds 1.04 electrons, and the two across it 0.81 each on average. These counts move charge from anions to cations, so they compare only between sites with like neighbours, and to about 0.03 electron. In our tests such counts followed large changes of a gradient, but not always those of about 10%.", "At Mg1, Mg2 and Zn, a coarser mesh of k-points may change the gradient by up to a quarter, or by 0.04 × 10²¹ V/m² where it is small."]}, "run_times": {"this_property": ["r²SCAN single point with electric field gradients, 2 runs (11 atoms): 14 s (360 k-points) and 20 s (780 k-points) on 16 vCPUs (AMD EPYC).", "r²SCAN single point (11 atoms, 400 k-points): 18 s on 16 vCPUs (AMD EPYC).", "Together these used 14 vCPU-minutes."]}}